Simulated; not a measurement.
{"formula": "K2CoO2", "space_group": "P2_1/c", "property": "electronic permittivity and Born charges", "method": {"name": "HSE06 perturbation theory, with the ions held, on the structure from r²SCAN+U (U = 2.3 eV on Co), in its magnetic order", "program": "dft", "known_error": "In our tests of HSE06 on 15 magnetic insulators, beside four in which it gave no value or didn't finish, the electronic permittivity was typically 6% from the measured one, and no crystal's mean error was much over 10%, except in two compounds of Eu, whose values were 20 and 51% too high."}, "notes": ["The indices and the reflectance, at normal incidence, hold well below the gap and above the vibrations, and the polarisability is by Clausius and Mossotti's relation. A single permittivity is a mean over directions, and the single index and the reflectance follow from the mean electronic permittivity. The principal indices are listed lowest first, and the birefringence is their spread.", "Tensors have x along a and y in the plane of a and b, and a Born tensor is that of the atom at its site's listed position, with a row for each direction of the field. An element's sites are numbered in the structure's order.", "The structure's stability wasn't tested in HSE06.", "The remaining notes are on the crystal's structure and ground state.", "In our tests on oxides, the gap in r²SCAN with a U missed measured ones by 0.5 eV on average, and was about as often too wide as too narrow.", "r²SCAN+U can choose the wrong magnetic order, or give one to a crystal that really has none."], "caution": "The crystal's structure or ground state is in some doubt; see the notes after the results.", "values": {"electronic_permittivity": 2.84, "refractive_index": 1.69, "principal_refractive_indices": [1.634, 1.675, 1.748], "birefringence": 0.114, "reflectance_below_the_gap": 0.065, "electronic_polarisability_Å3_per_formula_unit": 8.66, "electronic_permittivity_tensor": [[2.89, 0, 0.19], [0, 2.81, 0], [0.19, 0, 2.83]], "born_charges_e": [{"site": "K1", "mean": 1.15, "tensor": [[1.09, 0.12, -0.09], [0.02, 1.14, -0.03], [-0.11, 0.08, 1.23]]}, {"site": "K2", "mean": 1.19, "tensor": [[1.22, -0.06, 0.08], [-0.02, 1.27, -0.01], [0.1, 0.05, 1.09]]}, {"site": "Co", "mean": 1.11, "tensor": [[1.27, -0.98, 0.43], [-1.0, 0.29, -0.63], [0.4, -0.58, 1.77]]}, {"site": "O1", "mean": -1.8, "tensor": [[-1.93, 0.51, -0.58], [0.53, -1.58, 0.43], [-0.49, 0.34, -1.88]]}, {"site": "O2", "mean": -1.66, "tensor": [[-1.65, 0.33, 0.16], [0.41, -1.11, 0.14], [0.11, 0.12, -2.21]]}]}, "structure": {"cell": {"a": 6.532, "b": 9.474, "c": 6.896, "beta": 116.74}, "sites": [["K", "4e", 0.2172, 0.0851, 0.3968], ["K", "4e", 0.2508, 0.7375, 0.6392], ["Co", "4e", 0.3025, 0.0677, 0.9045], ["O", "4e", 0.0447, 0.1518, 0.7253], ["O", "4e", 0.4885, 0.0175, 0.1962]], "relaxed_in": "r²SCAN+U (U = 2.3 eV on Co)", "starting_structure": "a calculated one from the Materials Project"}, "ground_state": {"method": "r²SCAN+U", "program": "dft", "energy_above_hull_meV_per_atom": 7, "magnetic_order": "antiferromagnetic"}, "notes_on_the_results": {"notes": ["The remaining notes are on the crystal's structure and ground state.", "The lowest calculated mixture of competing phases rests on the fitted energy of Co, with which that metal's compounds are usually off by 0.1 eV for each of its atoms, and seldom by over 0.3. Alloys and other metal-rich compounds of Co are left out in r²SCAN+U, and one of them might lower the mixture."]}, "run_times": {"this_property": ["HSE06 single point (20 atoms, 16 k-points, spin-polarised): 6.7 min on 16 vCPUs (Intel Xeon).", "HSE06 DFPT permittivity and Born charges with their ground state (20 atoms, 16 k-points, further k-points of its own for the field's response, spin-polarised): 12 min on 32 vCPUs (Intel Xeon).", "Together these used 8.4 vCPU-hours."]}}